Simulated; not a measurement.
{"formula": "Pd6CuZn2", "space_group": "Fmmm", "property": "plasma frequency and Fermi velocity", "method": {"name": "r²SCAN", "program": "The DFT code and BoltzTraP2 26.3.1", "known_error": "In our tests on 28 metals, its plasma frequencies missed the measured ones by 13% in the median and were mostly too high, most of all in the magnets Fe and FeSn, at 1.7 and 2.6 times the measured."}, "notes": ["BoltzTraP2 interpolated the bands from 790 irreducible k-points. The sums over the Fermi surface are at 300 K, without spin–orbit coupling. The plasma frequency is Drude's, unscreened. All electrons are taken to have one mean free path λ, which isn't calculated. Correlations that make electrons heavier are left out."], "structure": {"cell": {"a": 4.052, "b": 10.309, "c": 12.145}, "sites": [["Pd", "8h", 0, 0.3416, 0], ["Pd", "16m", 0, 0.1555, 0.1674], ["Cu", "4a", 0, 0, 0], ["Zn", "8i", 0, 0, 0.3373]], "relaxed_in": "r²SCAN", "starting_structure": "a calculated one from the Alexandria database"}, "values": {"plasma_frequency_eV": 6.06, "rms_fermi_velocity_1e5_m_per_s": 7.25, "resistivity_times_mean_free_path_1e-16_ohm_m2": 10.6, "lowest_plasma_frequency_eV": 5.98, "highest_plasma_frequency_eV": 6.12, "resistivity_times_mean_free_path_along_best_axis_1e-16_ohm_m2": 9.97, "resistivity_times_mean_free_path_along_worst_axis_1e-16_ohm_m2": 11.3}, "ground_state": {"method": "r²SCAN", "program": "dft", "energy_above_hull_meV_per_atom": 5, "magnetic_order": "none"}, "notes_on_the_results": {"notes": ["The plasma frequency is 6.12 eV along c, 6.08 along a and 5.98 along b, with a root mean square of 6.06. On their own k-mesh, these sums have 0.38 states per eV and atom at the Fermi level.", "The resistivity times λ is 9.97 × 10⁻¹⁶ Ω m² along c, 10.5 along a and 11.3 along b, with a harmonic mean of 10.6.", "The remaining notes are on the crystal's structure and ground state.", "The crystal lies 5 meV per atom above another structure of this formula, one from OQMD in space group P4_2/mnm."]}, "run_times": {"this_property": ["r²SCAN single point with band energies (9 atoms, 375 k-points, bands at 121 k-points): 28 s on 4 vCPUs (AMD EPYC).", "r²SCAN single point with band energies, 4 runs (9 atoms, 375 k-points): from 17 s (bands at 345 k-points) to 21 s (bands at 320 k-points) on 16 vCPUs (AMD EPYC), summing to 74 s.", "BoltzTraP2, band interpolation and Boltzmann transport, 3 runs (9 atoms, 6 bands): from 11 s (121 irreducible k-points) to 17 s (790 irreducible k-points) on 4 vCPUs (AMD EPYC), summing to 39 s.", "Together these used 24 vCPU-minutes."]}}